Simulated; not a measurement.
{"material": "amorphous Si₇₇Al₁₅Na₈ oxide", "family": "silicate glasses and oxynitrides", "design": {"base": "Si", "second": "Al", "second_percent": 15, "third": "Na", "third_percent": 8, "fourth": null, "fourth_percent": 0, "nitrogen": 0}, "nominal_atomic_percent": {"Al": 5.35, "Na": 2.85, "O": 64.35, "Si": 27.45}, "method": "One cell of this glass, which learned potentials quenched from the melt and DFT then relaxed. One cell's values scatter about the glass's. Springs kept the hot anions from pairing. So fast a quench leaves more disorder than a real glass has, and the composition may really crystallise or unmix. VASP then calculated the cells in r²SCAN+rVV10 at one k-point, without spin. A cell counts as relaxed if no force is over 0.15 eV/Å. A learned potential proposes how the ions follow a strain or a field, and directions in which it slides are pinned. That can leave one cell's modulus a fifth too high. The moduli are Voigt's averages, an upper bound. Neighbours are counted within 1.32 times the cation's usual distance to its three nearest anions, and their means are over the cations. The mean bond length averages each kind of bond's median. The formation energy is from the elements' crystals and molecules, whose runs had their own cutoff and k-meshes, with no correction. The electrons' responses are plain r²SCAN's. The spectrum is of independent electrons on a finer mesh, with the empty bands raised by HSE06's shift. Tauc's line is fitted where α is 30,000 to 200,000 per cm, and no gap is given where it ends well below the cells' lowest transitions. The index is at 633 nm, from ε∞ in a finite field, with that spectrum's dispersion.", "check_against_measurements": {"summary": "Against measurements on dense films and bulk glasses of oxides and oxynitrides, this method's mean error, and its root-mean-square error in a change, were: density 1% low and 5% (45 cases); Young's modulus 18% low and 21% (29 cases); index 1% high and 3% (34 cases); dielectric constant κ 3% low and 37% (76 cases); Tauc gap 13% low and 23% (31 cases, and 1 with no value). Over amorphous materials of all sorts, they were 1% high and 2% for 50 bond lengths, and 1% high and 13% for 53 coordination numbers. No formation energy or thermal conductivity was compared.", "properties": {"density": {"bar": "met", "least_change_taken_as_resolved": "12%"}, "Young's modulus": {"bar": "missed, with an error in a change of 21% (23% among films), against a bar of 11% and 64% for predicting no change", "least_change_taken_as_resolved": "26%"}, "refractive index": {"bar": "missed, with an error in a change of 4.1% among films, against a bar of 3.5% and 19% for predicting no change", "least_change_taken_as_resolved": "7%"}, "dielectric constant κ": {"bar": "missed, with an error in a change of 37% (45% among films), against a bar of 15% and 90% for predicting no change", "least_change_taken_as_resolved": "45%"}, "Tauc gap": {"bar": "missed, with an error in a change of 23%, against a bar of 9% and 39% for predicting no change", "least_change_taken_as_resolved": "26%"}, "mean bond length": {"bar": "missed, with an error in a change of 2.7% among films, against a bar of 2% and 22% for predicting no change", "least_change_taken_as_resolved": "4%"}, "mean coordination number": {"bar": "missed, with an error in a change of 13% (15% among films), against a bar of 10% and 69% for predicting no change", "least_change_taken_as_resolved": "17%"}}}, "atoms_in_the_cell": {"Al": 5, "Na": 3, "O": 63, "Si": 27}, "density_g_per_cm3": 2.366, "youngs_modulus_gpa": 63.484, "mean_coordination": 4.114, "mean_bond_length_angstrom": 1.733, "formation_energy_ev_per_atom": -2.973, "static_dielectric_constant": 4.535, "refractive_index": 1.492, "tauc_gap_ev": 7.121, "bulk_modulus_gpa": 39.403, "shear_modulus_gpa": 25.776, "electronic_dielectric_constant": 2.202, "hse06_gap_between_levels_at_gamma_ev": 6.263, "failures": [], "structure_from_the_learned_potential": {"cubic_cell_side_angstrom": 11.163, "positions_angstrom": {"Al": [[4.414, 5.042, 6.373], [11.053, 5.623, 4.077], [1.47, 7.097, 1.647], [0.022, 0.549, 5.565], [5.691, 2.217, 1.853]], "Na": [[1.291, 8.712, 6.167], [6.967, 3.993, 4.789], [2.795, 2.094, 0.535]], "O": [[4.798, 3.334, 0.763], [4.822, 0.714, 1.537], [0.967, 9.508, 8.456], [4.924, 3.476, 5.814], [7.081, 7.684, 1.458], [7.573, 3.495, 8.992], [5.206, 7.699, 3.317], [3.089, 8.321, 4.727], [2.341, 7.619, 0.211], [5.882, 5.122, 10.169], [3.746, 9.447, 1.448], [0.257, 5.615, 2.156], [0.902, 6.873, 4.739], [10.196, 7.856, 9.253], [5.249, 1.061, 7.714], [8.048, 4.461, 0.229], [1.318, 3.115, 2.159], [0.466, 4.05, 4.491], [9.051, 7.63, 3.141], [7.389, 10.705, 7.325], [2.899, 2.969, 4.145], [0.725, 3.336, 8.742], [5.349, 9.892, 8.82], [1.532, 0.85, 9.344], [0.608, 1.4, 6.906], [9.979, 3.432, 1.569], [0.07, 10.991, 2.053], [4.719, 10.209, 3.723], [7.432, 2.393, 1.709], [11.05, 9.895, 10.784], [0.391, 8.436, 1.854], [6.336, 7.711, 8.047], [7.089, 5.966, 3.468], [5.475, 8.623, 5.772], [8.979, 1.539, 8.047], [9.413, 7.005, 0.449], [3.519, 5.356, 10.615], [2.563, 0.218, 2.731], [6.971, 0.85, 9.562], [3.753, 7.458, 8.63], [2.923, 2.25, 7.678], [0.805, 10.378, 4.667], [9.657, 10.257, 8.5], [0.618, 1.494, 4.047], [3.898, 4.945, 8.009], [5.903, 5.939, 6.173], [7.833, 7.511, 5.606], [9.61, 0.013, 5.961], [10.372, 5.296, 9.74], [1.632, 5.836, 9.023], [3.013, 10.791, 7.563], [5.423, 2.415, 3.565], [9.161, 9.447, 1.318], [3.915, 1.067, 5.477], [4.938, 8.207, 10.636], [2.943, 9.937, 10.186], [5.252, 5.768, 1.513], [8.973, 2.095, 10.711], [3.248, 5.74, 5.303], [8.088, 6.183, 9.425], [0.985, 4.225, 11.154], [9.407, 5.574, 4.628], [2.631, 6.574, 2.803]], "Si": [[6.399, 7.43, 6.425], [0.265, 4.129, 1.435], [0.682, 4.687, 9.618], [4.631, 8.739, 4.4], [4.853, 4.861, 0.228], [8.933, 0.037, 7.4], [2.152, 10.541, 8.934], [6.238, 11.152, 8.379], [4.327, 2.476, 4.726], [7.415, 4.802, 9.939], [6.117, 6.767, 2.402], [1.39, 2.003, 8.148], [4.045, 10.746, 2.347], [10.777, 9.67, 1.211], [3.786, 1.008, 7.079], [8.671, 7.927, 1.586], [8.12, 1.997, 9.336], [1.08, 0.021, 3.298], [9.513, 6.629, 10.034], [2.503, 6.792, 4.386], [8.581, 3.044, 0.823], [5.147, 8.284, 9.005], [8.337, 6.702, 4.279], [10.72, 9.376, 9.29], [3.472, 8.736, 0.03], [1.364, 2.979, 3.785], [3.27, 5.919, 9.078]]}}, "structure_relaxed_by_dft": {"cubic_cell_side_angstrom": 11.141, "positions_angstrom": {"Al": [[4.418, 5.02, 6.37], [11.059, 5.613, 4.088], [1.455, 7.101, 1.656], [11.111, 0.569, 5.513], [5.695, 2.184, 1.844]], "Na": [[1.298, 8.733, 6.159], [6.953, 3.955, 4.792], [2.824, 2.037, 0.513]], "O": [[4.797, 3.303, 0.769], [4.788, 0.702, 1.536], [0.98, 9.471, 8.447], [4.924, 3.458, 5.804], [7.074, 7.593, 1.44], [7.492, 3.508, 9.014], [5.236, 7.68, 3.347], [3.107, 8.313, 4.755], [2.319, 7.581, 0.204], [5.847, 5.17, 10.211], [3.737, 9.388, 1.467], [0.266, 5.622, 2.172], [0.911, 6.873, 4.76], [10.099, 7.905, 9.198], [5.212, 1.083, 7.791], [8.04, 4.472, 0.253], [1.344, 3.128, 2.127], [0.54, 4.053, 4.485], [9.05, 7.576, 3.123], [7.348, 10.717, 7.316], [2.935, 2.894, 4.103], [0.7, 3.314, 8.699], [5.36, 9.863, 8.849], [1.553, 0.844, 9.327], [0.56, 1.326, 6.907], [9.963, 3.434, 1.603], [0.022, 11.003, 2.025], [4.726, 10.191, 3.723], [7.43, 2.352, 1.672], [10.977, 9.924, 10.734], [0.393, 8.46, 1.834], [6.352, 7.698, 8.048], [7.09, 5.911, 3.474], [5.494, 8.624, 5.789], [8.912, 1.602, 7.996], [9.433, 6.976, 0.425], [3.475, 5.308, 10.613], [2.536, 0.174, 2.722], [6.984, 0.846, 9.587], [3.763, 7.422, 8.621], [2.877, 2.24, 7.594], [0.734, 10.35, 4.637], [9.686, 10.315, 8.382], [0.623, 1.5, 4.019], [3.925, 4.902, 8.012], [5.898, 5.927, 6.173], [7.839, 7.484, 5.595], [9.491, 0.141, 5.854], [10.332, 5.323, 9.605], [1.638, 5.811, 8.967], [3.029, 10.748, 7.553], [5.467, 2.387, 3.561], [9.112, 9.409, 1.304], [3.981, 1.029, 5.476], [4.931, 8.158, 10.638], [2.947, 9.907, 10.183], [5.184, 5.73, 1.573], [9.005, 2.142, 10.662], [3.258, 5.721, 5.299], [8.037, 6.194, 9.414], [0.914, 4.254, 11.103], [9.414, 5.537, 4.637], [2.626, 6.599, 2.811]], "Si": [[6.409, 7.415, 6.427], [0.266, 4.142, 1.431], [0.654, 4.683, 9.551], [4.65, 8.728, 4.416], [4.811, 4.841, 0.267], [8.882, 0.109, 7.328], [2.163, 10.504, 8.922], [6.224, 11.139, 8.408], [4.362, 2.44, 4.715], [7.371, 4.823, 9.955], [6.104, 6.719, 2.419], [1.362, 1.975, 8.115], [4.027, 10.699, 2.349], [10.722, 9.672, 1.184], [3.788, 0.998, 7.074], [8.661, 7.873, 1.566], [8.095, 2.024, 9.322], [1.042, 0.01, 3.268], [9.481, 6.64, 9.972], [2.513, 6.791, 4.399], [8.584, 3.046, 0.823], [5.154, 8.25, 9.008], [8.339, 6.66, 4.275], [10.678, 9.404, 9.232], [3.461, 8.692, 0.041], [1.401, 2.966, 3.752], [3.273, 5.88, 9.067]]}}, "run_times": ["melt and quench on the learned potential PET-MAD-S 1.6 (with VASP's single points, to correct its pressure), 6 runs (98 to 99 atoms): 2,858 to 3,470 s each on 4 vCPUs (Intel Xeon).", "r²SCAN+rVV10 relaxation in VASP, 6 runs (98 to 99 atoms): 628 to 3,158 s each on 16 vCPUs (AMD EPYC).", "r²SCAN response to a field in VASP, 4 runs (98 to 99 atoms): 751 to 1,991 s each on 16 vCPUs (AMD EPYC, Intel Xeon).", "r²SCAN response to a field in VASP (again, by damped steps, as the Born charges had missed their sum rule), 3 runs (98 to 99 atoms): 2,230 to 2,301 s each on 16 vCPUs (AMD EPYC).", "r²SCAN+rVV10 force constants in VASP, 4 runs (98 to 99 atoms): 852 to 1,800 s each on 16 vCPUs (AMD EPYC, Intel Xeon).", "r²SCAN+rVV10 elastic constants in VASP, 6 runs (98 to 99 atoms): 1,684 to 2,516 s each on 16 vCPUs (AMD EPYC, Intel Xeon).", "HSE06 levels in VASP, 4 runs (98 to 99 atoms): 118 to 185 s each on 16 vCPUs (AMD EPYC).", "r²SCAN optical spectrum in VASP, 4 runs (98 to 99 atoms): 801 to 1,360 s each on 16 vCPUs (AMD EPYC, Intel Xeon)."]}